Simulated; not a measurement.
{"formula": "KRuIO6", "space_group": "P312", "property": "magnetic ground state among collinear orders", "method": {"name": "r²SCAN", "program": "dft", "known_error": "On insulators without a U in our tests, it told rightly whether a magnet has a net moment or is an antiferromagnet in 124 of 135, missed measured ordered moments by 0.4 μB on average, and gave an order to 9 of 22 that really have none. Its competing phases and elements may have used any of our builds. Put on one zero, their energies agreed within 0.13 meV per atom in nine of ten, but about one magnetic run in fifty ended in another state."}, "notes": ["The moments are spins alone, and a site's is that within a sphere whose radius is about 0.4 of its atom's shortest bond. That holds only a third to three quarters of a 4d or 5d ion's spin.", "The values with spin–orbit coupling rest on a further run, with no atom moved and the spins started along c. All the others leave it out.", "The magnetic orders were compared without spin–orbit coupling, which is strong on Ru, and can change which is lowest."], "caution": "Some of these results are doubtful; see the notes after them.", "values": {"magnetic_order": "ferromagnetic", "kind_of_order_is_decided_in_this_method": false, "net_moment_μB_per_formula_unit": 2.0, "magnetisation_T": 0.17, "site_moments_μB": {"Ru": 1.15, "O": 0.07}, "with_spin_orbit": {"sizes_of_spin_moments_μB": {"Ru": 1.15}, "net_spin_moment_μB_per_formula_unit": 2.0}, "without_it_on_the_same_k_points": {"sizes_of_spin_moments_μB": {"Ru": 1.15}, "net_spin_moment_μB_per_formula_unit": 2.0}, "list_of_orders": [{"order": "spins opposed in none of the Ru–Ru pairs at 5.21 Å and all at 5.95 Å", "energy_meV_per_magnetic_atom": -0.1}, {"order": "spins opposed in none of the Ru–Ru pairs at 5.21 Å and half at 5.95 Å", "energy_meV_per_magnetic_atom": -0.1}, {"order": "parallel spins", "energy_meV_per_magnetic_atom": 0}, {"order": "spins opposed in 1/3 of the Ru–Ru pairs at 5.21 Å and all at 5.95 Å", "energy_meV_per_magnetic_atom": 11.4}]}, "structure": {"cell": {"a": 5.208, "c": 5.953}, "sites": [["K", "1a", 0, 0, 0], ["Ru", "1d", "1/3", "2/3", 0.5], ["I", "1f", "2/3", "1/3", 0.5], ["O", "6l", 0.3895, 0.0092, 0.6831]], "relaxed_in": "r²SCAN", "starting_structure": "a calculated one from the Alexandria database"}, "ground_state": {"method": "r²SCAN", "program": "dft", "energy_above_hull_meV_per_atom": 21}, "notes_on_the_results": {"notes": ["By their coarse meshes of k-points, the list's energies can be several meV off.", "The magnetic order is undecided, since the lowest states are too close to rank with confidence. One of them has opposed spins and no net moment, and the values are for another.", "No state is clearly lower than this one, of those found from seven collinear starts. The list's distances and energies, per Ru, are from rougher runs with fewer k-points, on the structure relaxed from parallel spins. With the full k-points, and relaxed only where that promised a gain, the best other state lies 0.1 meV per Ru lower. That is so slight that parallel spins are shown by convention. The list leaves out further states, from +22 up.", "Without a U, the gap in r²SCAN of a compound with moments on an open d shell can be several times too narrow."]}}